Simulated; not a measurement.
{"formula": "Mn2Pd5Ge", "space_group": "Pbam", "property": "magnetic ground state among collinear orders", "method": {"name": "r²SCAN", "program": "dft", "known_error": "On metals of V to Ni other than oxides and halides in our tests, it told rightly whether a magnet has a net moment or is an antiferromagnet in 82 of 96, made strong magnets' net moments 14% too large on average, and gave moments to 13 of 22 that have no magnetic order. Its competing phases and elements may have used any of our builds. Put on one zero, their energies agreed within 0.13 meV per atom in nine of ten, but about one magnetic run in fifty ended in another state."}, "notes": ["The moments are spins alone, and a site's is that within a sphere whose radius is about 0.4 of its atom's shortest bond.", "A label such as Pd2 counts that element's sites, in the structure's order.", "Plain r²SCAN's moments in the antiferromagnetic metals that we tested were about right where the measured ones are large, but 1 to 2 μB too high where those are about 2 μB or less. Plain r²SCAN also gives moments, small or large, to many metals that have no magnetic order."], "caution": "Some of these results are doubtful; see the notes after them.", "values": {"magnetic_order": "antiferromagnetic", "kind_of_order_is_decided_in_this_method": true, "net_moment_μB_per_formula_unit": 0.0, "site_moments_μB": {"Mn": [4.23, -4.23], "Pd2": [0.08, -0.08], "Pd3": [0.17, -0.17]}, "list_of_orders": [{"order": "the ground state's order (spins opposed in 1/3 of the Mn–Mn pairs at 3.58 Å, none at 4.07 Å, all at 5.39 Å and 1/3 at 5.42 Å)", "energy_meV_per_magnetic_atom": -3.8}, {"order": "spins opposed in 2/3 of the Mn–Mn pairs at 3.58 Å, none at 4.07 Å, half at 5.39 Å and 2/3 at 5.42 Å", "energy_meV_per_magnetic_atom": -0.3}, {"order": "parallel spins", "energy_meV_per_magnetic_atom": 0}, {"order": "spins opposed in none of the Mn–Mn pairs at 3.58 Å, all at 4.07 Å, none at 5.39 Å and all at 5.42 Å", "energy_meV_per_magnetic_atom": 0.4}, {"order": "spins opposed in all of the Mn–Mn pairs at 3.58 Å, none at 4.07 Å, none at 5.39 Å and all at 5.42 Å", "energy_meV_per_magnetic_atom": 6.0}]}, "structure": {"cell": {"a": 5.443, "b": 10.662, "c": 4.084}, "sites": [["Mn", "4g", 0.1759, 0.1413, 0], ["Pd", "2b", 0, 0, 0.5], ["Pd", "4g", 0.1862, 0.394, 0], ["Pd", "4h", 0.0705, 0.7393, 0.5], ["Ge", "2d", 0, 0.5, 0.5]], "relaxed_in": "r²SCAN", "starting_structure": "a calculated one from the Alexandria database"}, "ground_state": {"method": "r²SCAN", "program": "dft", "energy_above_hull_meV_per_atom": 0}, "notes_on_the_results": {"notes": ["By their coarse meshes of k-points, the list's energies can be several meV off.", "Spins are opposed in 1/3 of the Mn–Mn pairs at 3.57 Å and in none at 4.08 Å. The spins form (010) layers 2.3 to 3.0 Å apart, two up and two down.", "This is the lowest state found from 13 collinear starts. The list's distances and energies, per Mn, are from rougher runs with fewer k-points, on the structure relaxed from parallel spins. With the two compared states relaxed and with the full k-points, this state lies 6.8 meV per Mn below parallel spins. The list leaves out further states, from +0.8 up."]}}